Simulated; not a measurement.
{"formula": "LaZn4Ge3", "space_group": "P4/mmm", "property": "optical response and colour of a metal", "method": {"name": "r²SCAN", "program": "dft", "known_error": "In our tests on 21 metals, its reflectance near 633 nm missed the measured one by 4 percentage points in the median, but by 19 to 28 in copper, TiN and AuAl₂, and in an earlier test by 38 in VN."}, "notes": ["The spectrum is that of independent particles, without local fields or spin–orbit coupling. The free electrons' damping isn't calculated, but taken as 0.1 eV. The transitions between bands are smeared by 0.1 eV, and their lifetimes, which would smooth peaks and dips, are left out.", "A reflectance is a flat surface's at normal incidence, and the colour is that of its mirror reflection in daylight. They and ε are means over polarisations. The film is free-standing and has that mean ε, and the sunlight is AM1.5G. The sphere is far smaller than the wavelength, and a value for a range is a mean over photon energy. The dip is the lowest clear local minimum from 390 to 750 nm, and its place is only rough.", "r²SCAN misplaces the f levels of La, so the transitions from or to them are unreliable.", "The lowest plasmon is taken as the first energy at which ε₁ rises through zero with an ε₂ under 2, or under 5 if that zero is sharp. The strongest peak of energy loss can lie far higher. Over 8 eV ε₁ often grazes zero, so the plasmon can be many eV wide, and another zero could have counted. Its energy hasn't been tested against measurement."], "values": {"unscreened_plasma_energy_of_free_electrons_eV": 4.16, "least_unscreened_plasma_energy_over_polarisations_eV": 2.46, "polarisation_of_plasmon_and_onset": "across c", "lowest_plasmon_eV": 14.3, "interband_onset_eV": null, "reflectance_percent": {"450 nm": 58, "550 nm": 56, "633 nm": 59, "650 nm": 60}, "permittivity_at_633_nm": {"ε1": -2.9, "ε2": 23}, "dip_in_reflectance": {"wavelength_nm": 540, "reflectance_percent": 56}, "interband_ε2": {"0.5 eV": 26, "0.75 eV": 31, "1 eV": 65, "1.25 eV": 49, "1.5 eV": 32, "2 eV": 22, "3 eV": 18, "5 eV": 7.5}, "plasmonic_quality_−ε1/ε2_at_633_nm": 0.12, "colour_CIELAB": {"L*": 80, "a*": 1, "b*": -1, "C*": 2}, "sunlight_absorbed_by_an_opaque_piece_percent": 38, "daylight_through_a_10_nm_film_percent": 20, "width_of_hyperbolic_range_eV": 0.0, "absorption_of_a_small_sphere_in_water_um2_per_um3": {"400 to 700 nm": 12, "700 to 1350 nm": 3.4}, "mean_interband_ε2_from_800_to_2500_nm": 43}, "structure": {"cell": {"a": 4.475, "c": 7.589}, "sites": [["La", "1a", 0, 0, 0], ["Zn", "4i", 0, 0.5, 0.3266], ["Ge", "1b", 0, 0, 0.5], ["Ge", "2h", 0.5, 0.5, 0.1615]], "relaxed_in": "r²SCAN", "starting_structure": "a calculated one from the Alexandria database"}, "ground_state": {"method": "r²SCAN", "program": "dft", "energy_above_hull_meV_per_atom": 66, "magnetic_order": "none"}, "notes_on_the_results": {"notes": ["The free electrons' plasma energy is 4.16 eV (4.8 across c and 2.5 along c). The plasmon is given for light polarised across c, where the crystal conducts best. That polarisation's ε₁ first rises through zero at 0.61 eV, but with an ε₂ of 38 that is too damped to count as a plasmon. The lowest zero that is sharp, or has little loss, is the plasmon at 14.30 eV.", "Up to 8 eV, the mean ε₂ of the transitions between bands has a local peak of 67 at 1.1 eV. For light polarised across c, the ε₂ of the transitions between bands is already over 1 at 0.3 eV, the lowest energy that is looked at, so no onset is given. A clear window, in which it stays under 1 just above the plasmon, is looked for only where the plasmon lies under 5 eV.", "At 633 nm, by axis, ε is −7.1 + 24i across c and 5.5 + 21i along c. Depending on the polarisation, it reflects 63% across c and 51% along c, a contrast of 11 points by the unrounded values.", "The absorption of a small sphere of it in water has no strong, clear peak between 0.5 and 5 eV, but rises to 67 μm² per μm³ by 5 eV. The sphere's plasmon needs ε₁ near −3.5 and a small ε₂.", "From 1.07 eV to 3.32 eV, ε₁ is negative for one polarisation and positive for another, and that is the widest of several such stretches. But to count as hyperbolic it has to be larger in size than ε₂ in both, and no such range is 0.05 eV wide. Within that stretch it comes nearest at 1.25 eV, where ε is −23 + 56i across c and 15 + 38i along c."]}, "run_times": {"this_property": ["r²SCAN single point with independent-particle optics (8 atoms, 384 k-points, 192-point k-mesh for the optics, 111 bands, k·p interpolation between the k-points): 43 s on 4 vCPUs (AMD EPYC)."]}}